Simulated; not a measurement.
{"formula": "CsPbYI6", "space_group": "P312", "property": "orbital make-up of the electronic states", "method": {"name": "r²SCAN+rVV10, with Löwdin's projections of the states", "program": "our DFT code", "known_error": "In our tests on 61 crystals, our DFT code and VASP agreed within 0.05 eV on a centre and 1 point on a share nine times in ten, but another choice of orbitals often changes a share by 10 to 60% of itself, and typically moves a centre by 0.1 eV, or by 0.3 for an early metal's d and 0.7 for a metal's p."}, "notes": ["Our DFT code projects the states on free atoms' orbitals, made orthogonal by Löwdin's method, and our own script averages over energy, so counts and shares are approximate.", "A shell's centre is the mean energy of the middle 80% of its filled states, over all its element's atoms, and its marks are the means around their 10% and 90% points. Its count includes its share of the bonds, so a formally empty shell has one too.", "Energies are from the valence-band top, and states are counted down to −17 eV. A shell may have gaps between its marks, so its centre is a mean and needn't be a level. Weight in a distant band can pull a mark far out, and the centre too.", "The shares of the highest filled and the lowest empty state are means over any states that are degenerate with them. Those within 0.3 eV can differ, since a flatter band nearby can outweigh that state.", "The rest of the states lies in shells that aren't named, such as most elements' outer s, or in no orbital, as between the atoms. Most metals' empty p shells aren't projected on, so their neighbours' counts and shares take in part of that weight.", "The empty d shell of Cs isn't projected on, so the other atoms' shares take in part of that weight.", "The d shell of Y is wide enough to take in part of the neighbours' states, so its weight in the filled states can be too high.", "These states are calculated without spin–orbit coupling, which would split Cs 5p, I 5p and Pb 6p.", "The remaining notes are on the crystal's structure and ground state.", "The gap of a halide in r²SCAN+rVV10 is typically 25 to 35% too narrow, by our tests.", "With spin–orbit coupling a gap in r²SCAN+rVV10 is usually too narrow, so it needn't be nearer the real one than the gap without."], "values": {"filled_shells": {"Cs 5p": {"electrons_per_atom": 6.0, "centre_eV": -7.31, "lower_mark_eV": -7.4, "upper_mark_eV": -7.2}, "Pb 6s": {"electrons_per_atom": 2.0, "centre_eV": -6.6, "lower_mark_eV": -8.5, "upper_mark_eV": -1.1}, "Pb 6p": {"electrons_per_atom": 1.6, "centre_eV": null, "lower_mark_eV": null, "upper_mark_eV": -1.1}, "Y 4d": {"electrons_per_atom": 1.7, "centre_eV": null, "lower_mark_eV": null, "upper_mark_eV": -1.0}, "I 5p": {"electrons_per_atom": 5.4, "centre_eV": -1.27, "lower_mark_eV": -2.4, "upper_mark_eV": -0.4}}, "shares_within_0.3_eV_of_the_valence_band_top_percent": {"I 5p": 86, "Pb 6s": 12, "Y 4d": 1, "the rest": 1}, "shares_within_0.3_eV_of_the_conduction_band_bottom_percent": {"Y 4d": 70, "Pb 6p": 16, "I 5p": 8, "the rest": 6}, "shares_of_the_highest_filled_state_percent": {"I 5p": 86, "Pb 6s": 12, "Y 4d": 1, "the rest": 1}, "shares_of_the_lowest_empty_state_percent": {"Y 4d": 51, "Pb 6p": 35, "I 5p": 6, "the rest": 7}}, "structure": {"cell": {"a": 8.143, "c": 7.832}, "sites": [["Cs", "1a", 0, 0, 0], ["Pb", "1d", "1/3", "2/3", 0.5], ["Y", "1f", "2/3", "1/3", 0.5], ["I", "6l", 0.39, 0.0168, 0.732]], "relaxed_in": "r²SCAN+rVV10", "starting_structure": "a calculated one from the Alexandria database"}, "ground_state": {"method": "r²SCAN+rVV10", "program": "our DFT code", "energy_above_hull_meV_per_atom": 45, "magnetic_order": "none"}, "notes_on_the_results": {"notes": ["Part of Pb 6p lies far down, among the s bands, which pull its lower mark down to −11.2 eV, and can pull its centre too, which comes out at −3.05 eV, so neither is given as a value.", "Part of Y 4d lies far down, among the s bands, which pull its lower mark down to −9.7 eV, and can pull its centre too, which comes out at −2.30 eV, so neither is given as a value.", "The highest energy at which Cs 5p holds most of the states is −7.28 eV, and the next band begins 0.10 eV above that."]}, "run_times": {"this_property": ["Our DFT code, r²SCAN+rVV10 single point with density of states (9 atoms, 4×4×4 k-mesh, 448-point k-mesh for the density of states): 45 s on 16 vCPUs (Intel Xeon)."]}}